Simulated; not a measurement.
{"formula": "Ge0.938Ag0.062S", "space_group": "Pnma", "property": "random alloy", "of": {"alloy": "Ge1-xAgxS", "x": 0.062}, "method": {"name": "r²SCAN+rVV10 on a special quasirandom cell of 64 atoms, at 0 K and without the entropy of mixing", "program": "The DFT code, and icet 4.0 for the arrangement", "known_error": "We have no test on such alloys, and in our tests on eight alloys of two metals, the mixing energy missed the measured or fitted one by 17 meV per atom on average, and by 48 in Cu–Au."}, "notes": ["Ge and Ag differ by an odd number of valence electrons. The cell has no spin and no defect to compensate that, where a real alloy may trap or compensate its carriers.", "In our tests two codes' mixing energies differed by up to 1.3 meV per atom, which here would be 0.04 eV in the interaction parameter.", "The cell holds only 2 Ag atoms, so it is a rough stand-in for a random alloy.", "The distances are means over each shared site's 3 nearest atoms."], "caution": "Some of these results are doubtful; see the notes after them.", "values": {"mixing_energy_meV_per_atom": 11.0, "interaction_parameter_eV_per_shared_site": 0.376, "formation_energy_eV_per_atom": -0.253, "density_g_per_cm3": 4.25, "volume_Å3_per_atom": 20.87, "volume_above_vegards_law_percent": 0.0, "mean_nearest_neighbour_distances_Å": {"Ge–S": 2.41, "Ag–S": 2.67}}, "structure": {"cell": {"a": 10.37, "b": 3.573, "c": 4.505}, "sites": [[{"Ge": 0.938, "Ag": 0.062}, "4c", 0.1192, 0.25, 0.1266], ["S", "4c", 0.3461, 0.25, 0.9772]], "relaxed_in": "r²SCAN+rVV10", "starting_structure": "one between the relaxed GeS and AgS, both begun in the structure of GeS, which is a measured one from the Crystallography Open Database"}, "ground_state": {"method": "r²SCAN+rVV10", "program": "dft", "energy_above_hull_meV_per_atom": 47}, "notes_on_the_results": {"notes": ["The cell has no gap in r²SCAN+rVV10, so HSE06 wasn't run.", "AgS relaxes far from this structure, into space group Fm-3m, and the mixing energy and Vegard's law are taken from that form.", "By a learned potential, AgS would distort in this structure and gain 68 meV per atom. Its energy and volume leave that out, while the alloy's cell was free to distort, so the mixing energy may be too low, and the departure from Vegard's law may be the distortion's.", "Among measured and predicted phases the hull is of GeS2 (I-42d), Ge and Ag, and lies 36 meV per atom below those end members.", "The mixing energy takes the end members on the cell's own k-points, and would be 11.0 meV per atom with them on their usual meshes. In our tests on small cells of metals, the k-points left errors of up to 4 meV per atom in the mixing energy.", "Neither end member was found to have moments, and the cell was calculated without spin. Another cell, which was started with parallel spins on Ag, gave a mixing energy of 11.0 meV per atom, at x = 0.0625.", "The structure is the supercell's average, in GeS's symmetry, and the atoms lie up to 0.47 Å from its sites. A learned potential took the relaxation's first steps, and DFT finished it.", "The formation energy is relative to diamond Ge, fcc Ag and orthorhombic S₈."]}, "run_times": {"this_property": ["r²SCAN+rVV10 single point (8 atoms, 60 k-points, spin-polarised): 9 s on 4 vCPUs (Intel Xeon 6975P-C).", "r²SCAN+rVV10 relaxation, 2 runs (8 atoms): 16 s (60 k-points, 9 steps) and 24 s (240 k-points, 7 steps) on 4 vCPUs (Intel Xeon 6975P-C).", "r²SCAN+rVV10 single point with band energies, 2 runs (8 atoms, 60 k-points): 5 s (bands at 14 k-points) and 10 s (bands at 100 k-points) on 4 vCPUs (Intel Xeon 6975P-C).", "The learned potential PET-MAD, first guess at the structure, which DFT may not use (8 atoms): 17 s on 4 vCPUs (AMD EPYC).", "r²SCAN+rVV10 single point, 10 runs: from 8 s (8 atoms, 240 k-points, light settings) to 16 s (8 atoms, 560 k-points) on 4 vCPUs (AMD EPYC), summing to 2.0 min.", "r²SCAN+rVV10 single point, 4 runs: from 10 s (8 atoms, 768 k-points) to 3.1 min (64 atoms, 96 k-points) on 16 vCPUs (AMD EPYC), summing to 6.4 min.", "r²SCAN+rVV10 relaxation, 10 runs: from 9 s (8 atoms, 270 k-points, 6 steps) to 5.3 min (64 atoms, 36 k-points, spin-polarised, 4 steps) on 16 vCPUs (AMD EPYC), summing to 14 min.", "r²SCAN+rVV10 relaxation (8 atoms, 100 k-points, 3 steps): 11 s on 4 vCPUs (AMD EPYC).", "r²SCAN+rVV10 single point with band energies (2 atoms, 1,296 k-points, bands at 870 k-points): 9 s on 4 vCPUs (AMD EPYC).", "The learned potential PET-OMat, relaxations of the shaken end members, with the choice of their supercell (64 atoms): 2.2 min on 4 vCPUs (AMD EPYC).", "icet and the learned potential PET-OMat, search for a special quasirandom structure, and its relaxation to start DFT from (64 atoms): 60 s on 4 vCPUs (AMD EPYC).", "r²SCAN+rVV10 relaxation, unconverged, 4 runs (64 atoms, 36 k-points, 6 steps): from 2.8 min to 9.9 min (spin-polarised) on 16 vCPUs (AMD EPYC), summing to 26 min.", "Together these used 13 vCPU-hours.", "Its runs, timed or not, include those on its pure end members."]}}